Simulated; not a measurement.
{"formula": "SrCo2Al9", "space_group": "P6/mmm", "property": "dilute substitutional solute", "of": {"solute": "Mn"}, "method": {"name": "r²SCAN supercell, relaxed in a fixed cell and corrected for its strain", "program": "dft", "known_error": "In pure non-magnetic metals, plain r²SCAN missed 22 measured heats of solution by 0.13 eV on average and up to 0.5, 32 changes of volume by 0.6 Å³ and up to 3.8, with transition metals' the worst, and 18 bindings with a vacancy by 0.07 eV and up to 0.2, and all three heats at saturation were 0.3 to 0.7 eV too high; no compound was checked."}, "notes": ["One atom of Mn took the place of one of Co or Al or Sr in a supercell of 72 atoms that repeats every 11.1 Å, and the atoms were relaxed in the fixed cell. Each of four unlike sites was calculated.", "An element's sites are numbered in the order in which the structure lists them."], "caution": "Some of these results are doubtful; see the notes after them.", "values": {"replaces": "Co", "heat_of_solution_from_its_element_eV": -0.3, "chemical_potential_of_the_replaced_atom_for_that_heat_from_its_element_eV": -1.75, "heat_of_solution_at_saturation_eV": 0.55, "change_of_volume_Å3_per_solute_atom": 3.6, "solute_moment_μB": 1.4}, "structure": {"cell": {"a": 7.85, "c": 3.899}, "sites": [["Sr", "1a", 0, 0, 0], ["Co", "2c", "1/3", "2/3", 0], ["Al", "3f", 0.5, 0, 0], ["Al", "6m", 0.2152, 0.4304, 0.5]], "relaxed_in": "r²SCAN", "starting_structure": "a calculated one from the Materials Project"}, "ground_state": {"method": "r²SCAN", "program": "dft", "energy_above_hull_meV_per_atom": 0, "magnetic_order": "none"}, "notes_on_the_results": {"notes": ["Its heat of solution on Co is −0.30 eV, counted from antiferromagnetic δ-Mn (space group Im-3m, lower in r²SCAN than its usual form), so dissolving it gives off heat. That is for the growth of the host that favours the solute most, with a chemical potential, counted from the element at 0 K, of −1.75 eV for Co, in equilibrium with elemental Al and solid SrAl₄ from the Materials Project. The heat would be 0.35 eV on Al2, 0.44 eV on Al1 and 1.33 eV on Sr, in the growth that favours each. So those differences needn't be site preferences. The Mn prefers the site of Co to that of Al2 by 0.99 eV where the host is grown poorest in Co, the site of Al2 to that of Co by 0.37 eV where it is poorest in Al, and the site of Co to that of Al2 by 0.81 eV where it is poorest in Sr. At saturation the heat on Co is 0.55 eV, with chemical potentials, counted from the elements at 0 K, of −0.59 eV for Mn and −1.49 eV for Co, in equilibrium with solid SrAl₄ from the Materials Project, solid Mn₃Al₁₀ from the Materials Project and solid Mn₃Al₅ from Alexandria. That heat depends on how stable solid Mn₃Al₅ really is, for which only a predicted structure was used. The higher the heat at saturation, the less dissolves.", "With the Mn on Co, relaxing moves the nearest atoms: 9 Al by 0.03 Å outwards. The Mn stays on the site, and as nearest neighbours has 9 Al at 2.30 to 2.55 Å. By the cell's stress and the host's bulk modulus, each atom of Mn would swell the crystal by 3.6 Å³, or 21% of a mean atom's volume. The Mn has a moment of 1.45 μB. A real solute's may fluctuate or be screened, which this calculation can't show, and its size and heat depend on it. The cell has a net moment of 1.18 μB, along the solute's.", "On Al2 the Mn would change the volume by +0.6 Å³, has a moment of 3.85 μB, and has 2 Co at 2.57 Å and 8 Al at 2.77 to 2.89 Å. On Al1 it would change the volume by +0.7 Å³, has a moment of 3.58 μB, and has 2 Co at 2.35 Å and 8 Al at 2.77 Å. On Sr it would change the volume by −3.1 Å³, ends 1.35 Å off the site, has a moment of 4.19 μB, and has 5 Al at 2.72 to 2.77 Å.", "No site between the atoms was calculated. Each cell was relaxed again after the Mn had been pushed 0.3 Å off its place, so that no symmetry could hold it. That lowered the cell's energy by 0.32 eV for the lone Mn on Sr, and the results above are for that form. A lower form may still have been missed. Zero-point motion and the entropy of vibrations are left out."]}, "run_times": {"this_property": ["Choice of a supercell: 2 s on 16 vCPUs (AMD EPYC).", "r²SCAN single point (12 atoms, 1,050 k-points): 54 s on 16 vCPUs (AMD EPYC).", "r²SCAN single point, 12 runs: from 23 s (72 atoms, 3×3×3 k-mesh, spin-polarised) to 10 min (72 atoms, 175 k-points, spin-polarised) on 16 vCPUs (AMD EPYC), summing to 33 min.", "r²SCAN relaxation in a fixed cell, 17 runs (72 atoms, 3×3×3 k-mesh): from 22 s (4 steps) to 3.7 min (spin-polarised, 8 steps) on 16 vCPUs (AMD EPYC), summing to 22 min.", "Together these used 15 vCPU-hours.", "Its runs, timed or not, include those on the perfect crystal, but not any shared ones behind its elements' energies and its competing phases."]}}